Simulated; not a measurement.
{"formula": "BaCuScTe2Se", "space_group": "Cmcm", "property": "point defect", "of": {"defect": "Te on Se's site"}, "method": {"name": "r²SCAN+rVV10 supercell at one k-point, searched from several starting structures in PBEsol, corrected for its size, and set against HSE06's band edges", "program": "VASP 6.6.1, with our DFT code for the band edges and the permittivity, and pydefect 0.10.1 for the correction"}, "notes": ["Charges from +2 to −2 were calculated, in a supercell of 48 atoms whose images lie 9.6 Å apart. There, at one mean-value k-point, away from Γ, VASP relaxed 15 defect structures with PBEsol, and then, with r²SCAN+rVV10, the best at each charge that the defect held. A relaxation stops, often at its first step in the second functional, once it is predicted to gain under 4 meV more in the first or 8 meV in the second, and that gain is counted. One that runs out of steps may have up to 50 meV left. The size correction (after Kumagai and Oba) uses a static permittivity of 15 to 25 by axis.", "An electron that might trap itself beside it wasn't sought. Only the nearest neighbours are listed, so longer bonds may be left out.", "The remaining notes are on the crystal's structure and ground state.", "r²SCAN+rVV10 puts Cu's and Ag's filled d levels too high, so such a compound's gap is typically 0.6 to 1.1 eV too narrow, and can close.", "With spin–orbit coupling a gap in r²SCAN+rVV10 is usually too narrow, so it needn't be nearer the real one than the gap without."], "structure": {"cell": {"a": 4.225, "b": 14.522, "c": 10.556}, "sites": [["Ba", "4c", 0, 0.2656, 0.25], ["Cu", "4c", 0, 0.5277, 0.25], ["Sc", "4a", 0, 0, 0], ["Te", "8f", 0, 0.3652, 0.5535], ["Se", "4c", 0, 0.9393, 0.25]], "relaxed_in": "r²SCAN+rVV10", "starting_structure": "a calculated one from the Open Quantum Materials Database"}, "values": {"host_band_gap_eV": 1.01, "stable_charges": [0], "transition_levels": [], "formation_energy_with_fermi_level_at_valence_band_top_eV": {"0": 0.02}, "formation_energy_with_fermi_level_in_mid_gap_eV": 0.02, "growth_for_these_energies": {"favours_the_defect": "most", "chemical_potentials_from_elements_at_0_K_eV": {"Te": 0.0, "Se": -0.76}, "in_equilibrium_with": ["solid BaCuScSe₃ from OQMD", "solid BaCuScTe₃ from OQMD"]}}, "ground_state": {"method": "r²SCAN+rVV10", "program": "our DFT code", "energy_above_hull_meV_per_atom": 4, "magnetic_order": "none"}, "notes_on_the_results": {"notes": ["Aligned by the mean electrostatic potential, HSE06's valence-band top lies 0.36 eV below r²SCAN+rVV10's, and its conduction-band bottom 0.14 eV above r²SCAN+rVV10's, whose gap is 0.51 eV with the supercell's settings. These values leave out spin–orbit coupling, which narrows the ground state's gap by 0.14 eV. Unless it is said below, a deep level stays put while those edges move, so its depth changes by that edge's shift.", "The defect is neutral at every Fermi level, with no level in the gap.", "At a charge of 0, it has 2 Cu at 2.62 Å, 2 Sc at 2.93 Å and 2 Ba at 3.38 Å, where Se had 2 Cu at 2.47 Å, 2 Sc at 2.78 Å and 2 Ba at 3.29 Å.", "These energies put the crystal 4 meV per atom above its competing phases of other formulas, which is within the functional's error, so it is taken as level with them, which narrows the chemical potentials' range or fixes them."], "on_the_method": {"known_error": "This sort of defect wasn't checked systematically, but donors' levels deeper than 0.1 eV were 0.4 eV from measured ones on average, and anion vacancies' 0.6 eV; formation energies were 0.5 eV off for Schottky and Frenkel pairs, nearly all in halides, and a like calculation of neutral oxygen vacancies was 0.8 eV off."}}, "run_times": {"this_property": ["Our DFT code, r²SCAN single point, 2 runs (12 atoms): 16 s (48 k-points) and 30 s (144 k-points) on 4 vCPUs (AMD EPYC).", "Our DFT code, r²SCAN single point with band energies (12 atoms, 96 k-points, bands at 99 k-points): 16 s on 16 vCPUs (AMD EPYC).", "Our DFT code, r²SCAN single point with band energies (12 atoms, 96 k-points, bands at 8 k-points): 22 s on 4 vCPUs (AMD EPYC).", "Our DFT code, HSE06 single point with band energies (12 atoms, 81 k-points, bands at 1 k-point): 3.4 min on 16 vCPUs (AMD EPYC).", "Our DFT code, HSE06 single point (12 atoms, 81 k-points): 3.7 min on 16 vCPUs (AMD EPYC).", "Our DFT code, r²SCAN single point with band energies (12 atoms, 81 k-points, bands at 4 k-points): 14 s on 4 vCPUs (Intel Xeon).", "Our DFT code, r²SCAN DFPT Γ-point phonons, permittivity and Born charges with their ground state (12 atoms, 96 k-points, 324-point k-mesh for the density and further k-points of its own for the field's response): 3.1 min on 16 vCPUs (AMD EPYC).", "pydefect, finite-size charge corrections, 12 runs: 2 to 3 s each on 4 vCPUs (AMD EPYC), summing to 26 s.", "Its runs, timed or not, include those on the perfect crystal, and any on an element, but not those behind its hull of competing phases."]}}